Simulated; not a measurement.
{"formula": "CeAcCuS4", "space_group": "P2_1/m", "property": "a calculation that gave no result", "of": {"calculation": "relaxation and ground state"}, "method": {"name": "r²SCAN", "program": "dft"}, "structure": {"cell": {"a": 6.581, "b": 6.121, "c": 8.194, "beta": 107.64}, "sites": [["Ce", "2e", 0.2433, 0.25, 0.058], ["Cu", "2e", 0.7629, 0.25, 0.1821], ["Ac", "2e", 0.2589, 0.25, 0.5645], ["S", "2e", 0.5649, 0.25, 0.9046], ["S", "2e", 0.5716, 0.25, 0.3733], ["S", "4f", 0.018, 0.5128, 0.2392]], "relaxed_in": null, "starting_structure": "a calculated one from the Alexandria database"}, "notes_on_the_results": {"notes": ["The electrons settled in another state when the bands were calculated."]}, "run_times": {"relaxation_and_ground_state": ["The learned potential PET-MAD, first guess at the structure, which DFT may not use (14 atoms): 13 s on 4 vCPUs (Intel Xeon).", "r²SCAN single point (14 atoms, 30 k-points, spin-polarised): 2.6 min on 4 vCPUs (Intel Xeon).", "r²SCAN single point, 15 runs: from 15 s (14 atoms, 150 k-points, light settings) to 23 min (28 atoms, 80 k-points, spin-polarised, light settings) on 16 vCPUs, summing to 79 min.", "r²SCAN single point, 2 runs (28 atoms, spin-polarised): 56 min (144 k-points) and 71 min (168 k-points) on 32 vCPUs (Intel Xeon).", "r²SCAN relaxation, 4 runs (14 atoms, spin-polarised): from 4.7 min (120 k-points, 7 steps) to 17 min (120 k-points, 14 steps) on 16 vCPUs (Intel Xeon), summing to 42 min.", "r²SCAN relaxation, 2 runs (28 atoms, spin-polarised): 70 min (75 k-points, 7 steps) and 1.8 h (168 k-points, 6 steps) on 32 vCPUs (Intel Xeon).", "r²SCAN relaxation, with its SCF unconverged, 2 runs (28 atoms, spin-polarised): 3.7 min (75 k-points) and 49 min (168 k-points) on 16 vCPUs.", "r²SCAN single point, with its SCF unconverged (28 atoms, 168 k-points, spin-polarised): 27 min on 16 vCPUs (Intel Xeon).", "r²SCAN single point with band energies, 4 runs (14 atoms, 280 k-points, bands at 213 k-points, spin-polarised): 1.9 to 5.4 min each on 16 vCPUs, summing to 15 min.", "r²SCAN single point with band energies (14 atoms, 280 k-points, bands at 213 k-points, spin-polarised): 7.7 min on 32 vCPUs (Intel Xeon).", "Together these used 226 vCPU-hours."]}}